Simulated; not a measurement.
{"material": "amorphous Ga₂O₃ on InGaAs₂", "family": "amorphous insulators on silicon, germanium and other cubic channels", "design": {"channel": "InGaAs2", "host": "Ga", "guest": null, "share": 0.2, "nitrogen": 0}, "what": "one periodic stack of amorphous Ga₂O₃ and InGaAs₂(001), with two interfaces", "formula": "Ga92In24As40O114", "method": "A stack is periodic, with two abrupt interfaces on InGaAs₂(001), and has no native oxide, interlayer, hydrogen or fixed charge. Both of the channel's faces end in Ga and In. The insulator has just enough extra anions to take the electrons of the faces' cut bonds. The channel is an unstrained, ordered cell of eight atoms, and not a random alloy. The insulator was melted and quenched between the faces by the learned potential PET-MAD, with every mass set to 25 u, under restraints that keep the channel whole, its back bonds free of anions, the anions apart and the film unpolarised. Then r²SCAN relaxed it for up to about eight steps at one k-point, with the channel's inner planes held, and lined up the two sides by the potentials at their atoms. The insulator's edges are medians over 6 cells of the glass alone, which PET-MAD quenched and r²SCAN relaxed. They are from PBE0 with 1/ε∞ of exact exchange, in one snapshot of PET-MAD's zero-point and 300 K vibrations. The channel's edges are HSE06's at r²SCAN's lattice, with the valence edge raised as spin–orbit coupling raises r²SCAN's. The code is our DFT code, but for the channel's lattice and spin–orbit shift and the glass's ε∞, which are VASP's.", "check_against_measurements": {"summary": "This method failed its check, against internal photoemission from one group on 12 channels and photoemission from seven groups on silicon. Between channels, a change in the insulator's conduction edge over the channel's valence edge was 0.68 eV off (root mean square), where 0.5 was allowed and predicting no change gives 0.70. A change of insulator was 0.69 eV off for electrons, against 0.64, and 0.87 for holes, against 0.92. Without silica, both were about twice as far off as predicting no change. Against internal photoemission, the conduction edges of insulators other than silica lay 0.5 eV too low on silicon, on average, and 0.5 eV too high on germanium. Barriers for holes were 0.7 eV too high on average, and Al₂O₃'s and HfO₂'s on silicon 0.9 to 2.3 eV too high. Nine of the alloy channels weren't compared, SiGe among them. The channel's gap, which the barrier for electrons subtracts, is unchecked, as are the density, the permittivity and the bonds.", "properties": {}}, "caveats": ["The potential feels no long-range field, and it sets where the ions near the interface end up, and so the interface's dipole. Melting eight pairs again in r²SCAN moved their mean barriers by up to 0.7 eV, and the standard errors leave that out.", "A stack has a gap if r²SCAN gives it over 0.3 eV at its one k-point. The others are averaged in, and the mean is unsound if they are the majority.", "By our own rule, a cell is partly crystallised if its cations' strongest Bragg peak is over half a perfect crystal's. Glassy ones have 0.15 to 0.4 of it, and some lie between.", "The hybrid's gaps of these glasses can miss those of real films by about 2 eV either way. Silica's is 9.9 eV against a measured 8.9 (Afanas'ev and Stesmans, 2000)."], "this_stack": {"electron_barrier_ev": 0.834, "hole_barrier_ev": 3.331, "r2scan_gap_at_one_k_point_ev": 1.2}, "mean_of_all_stacks": {"electron_barrier_ev": 0.755, "hole_barrier_ev": 3.411, "percent_with_a_gap": 100.0}, "partly_crystallised": false, "strongest_bragg_peak_of_the_cations": 0.2, "mean_atom_of_the_channel_faces": {"bonds_to_insulator_anions": 2.25, "bonds_to_insulator_cations": 0.25, "bonds_along_the_face": 0.0, "share_with_under_four_bonds": 0.0}, "largest_force_left_ev_angstrom": 0.145, "quench_ps": 14.7, "structure_from_learned_potential": {"lattice_angstrom": [[11.782, 0.0, 0.0], [0.0, 11.782, 0.0], [0.0, 0.0, 34.074]], "sites_fractional": [["Ga", 0.9738, 0.9812, 0.4286], ["In", 0.2786, 0.2679, 0.4204], ["Ga", 0.0126, 0.5168, 0.4234], ["In", 0.2316, 0.7431, 0.4424], ["Ga", 0.5299, 0.0201, 0.4553], ["In", 0.7265, 0.2442, 0.4287], ["Ga", 0.4712, 0.5036, 0.4289], ["In", 0.76, 0.7657, 0.4332], ["As", 0.1084, 0.3676, 0.3855], ["As", 0.4083, 0.1196, 0.3899], ["As", 0.1136, 0.8702, 0.3905], ["As", 0.3763, 0.6464, 0.3891], ["As", 0.6027, 0.3814, 0.3883], ["As", 0.8762, 0.1268, 0.3884], ["As", 0.6064, 0.8843, 0.3973], ["As", 0.8826, 0.6355, 0.3866], ["Ga", 0.9949, 0.2448, 0.3443], ["In", 0.2544, 0.0031, 0.3485], ["Ga", 0.0036, 0.753, 0.3443], ["In", 0.2509, 0.5045, 0.3469], ["Ga", 0.4998, 0.2492, 0.3442], ["In", 0.7427, 0.9955, 0.3473], ["Ga", 0.501, 0.7573, 0.3475], ["In", 0.7482, 0.5, 0.3462], ["As", 0.1151, 0.125, 0.3025], ["As", 0.385, 0.375, 0.3025], ["As", 0.1151, 0.625, 0.3025], ["As", 0.385, 0.875, 0.3025], ["As", 0.6151, 0.125, 0.3025], ["As", 0.885, 0.375, 0.3025], ["As", 0.6151, 0.625, 0.3025], ["As", 0.885, 0.875, 0.3025], ["Ga", 0.0, 0.0, 0.2593], ["In", 0.25, 0.25, 0.2593], ["Ga", 0.0, 0.5, 0.2593], ["In", 0.25, 0.75, 0.2593], ["Ga", 0.5, 0.0, 0.2593], ["In", 0.75, 0.25, 0.2593], ["Ga", 0.5, 0.5, 0.2593], ["In", 0.75, 0.75, 0.2593], ["As", 0.1151, 0.375, 0.2161], ["As", 0.385, 0.125, 0.2161], ["As", 0.1151, 0.875, 0.2161], ["As", 0.385, 0.625, 0.2161], ["As", 0.6151, 0.375, 0.2161], ["As", 0.885, 0.125, 0.2161], ["As", 0.6151, 0.875, 0.2161], ["As", 0.885, 0.625, 0.2161], ["Ga", 0.0, 0.25, 0.1729], ["In", 0.25, 0.0, 0.1729], ["Ga", 0.0, 0.75, 0.1729], ["In", 0.25, 0.5, 0.1729], ["Ga", 0.5, 0.25, 0.1729], ["In", 0.75, 0.0, 0.1729], ["Ga", 0.5, 0.75, 0.1729], ["In", 0.75, 0.5, 0.1729], ["As", 0.1151, 0.125, 0.1297], ["As", 0.385, 0.375, 0.1297], ["As", 0.1151, 0.625, 0.1297], ["As", 0.385, 0.875, 0.1297], ["As", 0.6151, 0.125, 0.1297], ["As", 0.885, 0.375, 0.1297], ["As", 0.6151, 0.625, 0.1297], ["As", 0.885, 0.875, 0.1297], ["Ga", 0.995, 0.0043, 0.0885], ["In", 0.2559, 0.2507, 0.0843], ["Ga", 0.0041, 0.4905, 0.085], ["In", 0.2666, 0.7343, 0.0879], ["Ga", 0.5082, 0.9935, 0.0884], ["In", 0.7612, 0.2441, 0.0843], ["Ga", 0.5012, 0.4953, 0.0848], ["In", 0.7596, 0.7395, 0.0849], ["As", 0.1264, 0.3793, 0.0378], ["As", 0.4024, 0.1194, 0.0458], ["As", 0.1216, 0.8732, 0.0569], ["As", 0.3818, 0.6114, 0.0372], ["As", 0.6289, 0.3751, 0.0422], ["As", 0.8934, 0.1166, 0.0372], ["As", 0.6231, 0.8715, 0.0447], ["As", 0.8882, 0.6057, 0.0403], ["Ga", 0.0478, 0.2156, 0.9986], ["In", 0.2556, 0.9872, 0.0138], ["Ga", 0.01, 0.7568, 0.0142], ["In", 0.1985, 0.5466, 0.987], ["Ga", 0.5395, 0.2233, 0.0032], ["In", 0.7527, 0.9829, 0.9945], ["Ga", 0.5212, 0.7315, 0.003], ["In", 0.7385, 0.5019, 0.9895], ["Ga", 0.2169, 0.0292, 0.4816], ["O", 0.5355, 0.9648, 0.8998], ["Ga", 0.6353, 0.3935, 0.7289], ["Ga", 0.6362, 0.886, 0.8662], ["Ga", 0.2314, 0.0014, 0.6635], ["O", 0.9266, 0.3855, 0.8073], ["O", 0.6254, 0.1413, 0.4672], ["O", 0.9343, 0.4872, 0.4697], ["Ga", 0.2446, 0.1449, 0.937], ["Ga", 0.4209, 0.8971, 0.5159], ["Ga", 0.99, 0.246, 0.7875], ["O", 0.0215, 0.2531, 0.5182], ["Ga", 0.6466, 0.9397, 0.5525], ["Ga", 0.8675, 0.6056, 0.5021], ["O", 0.9865, 0.9059, 0.7604], ["O", 0.3026, 0.6408, 0.4892], ["O", 0.2026, 0.8615, 0.4914], ["O", 0.4853, 0.414, 0.6105], ["O", 0.3321, 0.7731, 0.805], ["O", 0.1804, 0.474, 0.8735], ["O", 0.8635, 0.8971, 0.4558], ["O", 0.4595, 0.7466, 0.5292], ["O", 0.2819, 0.891, 0.8958], ["Ga", 0.7192, 0.1694, 0.5128], ["O", 0.0528, 0.8928, 0.9231], ["O", 0.5108, 0.6756, 0.6303], ["O", 0.9579, 0.4841, 0.7392], ["Ga", 0.7103, 0.448, 0.5599], ["Ga", 0.4166, 0.2047, 0.7084], ["O", 0.3794, 0.9786, 0.5627], ["O", 0.1125, 0.1198, 0.796], ["O", 0.1743, 0.7007, 0.8962], ["O", 0.2478, 0.3027, 0.9364], ["Ga", 0.3119, 0.5482, 0.8869], ["Ga", 0.1579, 0.7427, 0.6072], ["O", 0.6422, 0.4092, 0.8626], ["O", 0.2847, 0.1562, 0.6853], ["Ga", 0.9664, 0.6289, 0.7192], ["O", 0.4767, 0.8932, 0.7433], ["Ga", 0.4982, 0.5679, 0.5937], ["O", 0.8466, 0.4812, 0.536], ["Ga", 0.1151, 0.9635, 0.7866], ["Ga", 0.9163, 0.3634, 0.5041], ["O", 0.3464, 0.7075, 0.7168], ["O", 0.3864, 0.0759, 0.9397], ["O", 0.2151, 0.0966, 0.6196], ["Ga", 0.6555, 0.7645, 0.9369], ["O", 0.7568, 0.8933, 0.9389], ["Ga", 0.8503, 0.6797, 0.8596], ["O", 0.6482, 0.2295, 0.6421], ["O", 0.5824, 0.2215, 0.8922], ["O", 0.5359, 0.0946, 0.6986], ["Ga", 0.0636, 0.8701, 0.7106], ["Ga", 0.4648, 0.7001, 0.8235], ["O", 0.6507, 0.6579, 0.9774], ["O", 0.6568, 0.093, 0.5593], ["O", 0.5072, 0.3333, 0.6998], ["O", 0.3676, 0.2059, 0.8354], ["O", 0.1316, 0.387, 0.6848], ["O", 0.0706, 0.5042, 0.9428], ["O", 0.3257, 0.5286, 0.9426], ["Ga", 0.3845, 0.3825, 0.9366], ["O", 0.5724, 0.277, 0.8056], ["O", 0.6102, 0.5696, 0.5543], ["Ga", 0.5391, 0.1094, 0.9258], ["Ga", 0.2394, 0.2209, 0.8014], ["O", 0.3749, 0.9834, 0.4728], ["O", 0.8721, 0.3711, 0.6684], ["O", 0.0033, 0.9345, 0.5342], ["Ga", 0.0824, 0.803, 0.5232], ["O", 0.3613, 0.5363, 0.5675], ["O", 0.7056, 0.2489, 0.7324], ["O", 0.0207, 0.4304, 0.6051], ["O", 0.0303, 0.2091, 0.653], ["O", 0.1873, 0.617, 0.6424], ["O", 0.249, 0.1888, 0.4729], ["O", 0.7421, 0.8857, 0.7551], ["O", 0.7612, 0.4121, 0.9406], ["O", 0.707, 0.9979, 0.8406], ["O", 0.7063, 0.4515, 0.7718], ["Ga", 0.1152, 0.3723, 0.9181], ["Ga", 0.0957, 0.9782, 0.8792], ["O", 0.1554, 0.6952, 0.5528], ["O", 0.1191, 0.7077, 0.9773], ["O", 0.6211, 0.1117, 0.9733], ["Ga", 0.6458, 0.5057, 0.8206], ["O", 0.2481, 0.3621, 0.624], ["O", 0.7617, 0.8443, 0.5471], ["O", 0.9076, 0.8341, 0.6867], ["O", 0.8438, 0.0674, 0.5117], ["Ga", 0.5915, 0.3803, 0.648], ["O", 0.17, 0.0915, 0.5324], ["O", 0.7632, 0.6878, 0.6323], ["Ga", 0.967, 0.1202, 0.6923], ["Ga", 0.9081, 0.7403, 0.6406], ["O", 0.8719, 0.8133, 0.8342], ["O", 0.5693, 0.9372, 0.5033], ["O", 0.9106, 0.8522, 0.9898], ["O", 0.2103, 0.9129, 0.7467], ["Ga", 0.3331, 0.8181, 0.7531], ["O", 0.5883, 0.0746, 0.7801], ["Ga", 0.507, 0.3186, 0.857], ["O", 0.5606, 0.829, 0.8206], ["O", 0.4128, 0.4168, 0.8838], ["O", 0.8166, 0.2069, 0.8909], ["Ga", 0.8564, 0.5112, 0.7825], ["Ga", 0.7784, 0.908, 0.702], ["Ga", 0.6799, 0.1574, 0.689], ["O", 0.8415, 0.166, 0.8031], ["O", 0.0137, 0.26, 0.9484], ["O", 0.5718, 0.8802, 0.5975], ["O", 0.3575, 0.1941, 0.7596], ["O", 0.0816, 0.017, 0.6919], ["Ga", 0.7137, 0.3225, 0.9021], ["O", 0.3114, 0.7698, 0.5925], ["Ga", 0.9792, 0.1899, 0.9009], ["O", 0.7174, 0.4438, 0.614], ["O", 0.6737, 0.2999, 0.5499], ["O", 0.2947, 0.8718, 0.9699], ["Ga", 0.1876, 0.2415, 0.6533], ["Ga", 0.8181, 0.0925, 0.8521], ["O", 0.314, 0.2502, 0.5556], ["O", 0.1462, 0.1152, 0.8974], ["Ga", 0.2792, 0.0997, 0.5712], ["Ga", 0.9084, 0.8366, 0.9364], ["Ga", 0.3455, 0.3824, 0.5828], ["Ga", 0.9398, 0.3099, 0.6219], ["Ga", 0.4669, 0.1623, 0.796], ["Ga", 0.1821, 0.8077, 0.9384], ["Ga", 0.0554, 0.4308, 0.8379], ["O", 0.863, 0.2078, 0.5941], ["O", 0.9747, 0.2303, 0.7327], ["O", 0.1412, 0.8961, 0.8355], ["O", 0.379, 0.6791, 0.8691], ["Ga", 0.0477, 0.6072, 0.902], ["O", 0.9552, 0.0522, 0.873], ["O", 0.0633, 0.0519, 0.4655], ["Ga", 0.7116, 0.2061, 0.5923], ["Ga", 0.8707, 0.815, 0.782], ["O", 0.1821, 0.8449, 0.6625], ["Ga", 0.2409, 0.5032, 0.4758], ["O", 0.6421, 0.8734, 0.6758], ["O", 0.3418, 0.4209, 0.4441], ["O", 0.7293, 0.674, 0.486], ["O", 0.4857, 0.299, 0.9611], ["O", 0.1396, 0.5851, 0.4431], ["O", 0.54, 0.54, 0.4733], ["Ga", 0.312, 0.6719, 0.5429], ["Ga", 0.4052, 0.9121, 0.9299], ["O", 0.1891, 0.4179, 0.5149], ["Ga", 0.6992, 0.1961, 0.7839], ["O", 0.9099, 0.696, 0.9115], ["Ga", 0.1882, 0.2647, 0.5158], ["Ga", 0.2573, 0.7895, 0.8551], ["Ga", 0.5045, 0.9403, 0.6919], ["O", 0.9513, 0.7338, 0.5043], ["Ga", 0.7981, 0.5134, 0.6545], ["Ga", 0.8635, 0.8951, 0.512], ["O", 0.0955, 0.7132, 0.7181], ["Ga", 0.0004, 0.0905, 0.5164], ["O", 0.5083, 0.8065, 0.954], ["O", 0.8735, 0.6702, 0.76], ["O", 0.9878, 0.5732, 0.8536], ["O", 0.5132, 0.5667, 0.8068], ["Ga", 0.989, 0.3677, 0.7052], ["Ga", 0.6013, 0.9176, 0.7782], ["Ga", 0.6333, 0.768, 0.631], ["O", 0.9278, 0.5994, 0.6677], ["O", 0.6796, 0.7438, 0.8847], ["O", 0.8113, 0.0642, 0.6908], ["O", 0.0102, 0.7833, 0.6062], ["O", 0.3904, 0.9412, 0.6551], ["Ga", 0.1341, 0.4702, 0.6375], ["O", 0.7964, 0.2844, 0.483], ["O", 0.168, 0.1169, 0.9844], ["Ga", 0.2266, 0.7033, 0.6858], ["O", 0.1338, 0.3344, 0.7991], ["Ga", 0.5803, 0.6469, 0.5071], ["Ga", 0.4153, 0.8763, 0.6052], ["O", 0.6649, 0.479, 0.6849], ["O", 0.7787, 0.5828, 0.8256], ["O", 0.0325, 0.318, 0.8761]]}, "structure_after_r2scan": {"lattice_angstrom": [[11.782, 0.0, 0.0], [0.0, 11.782, 0.0], [0.0, 0.0, 34.074]], "sites_fractional": [["Ga", 0.9678, 0.9817, 0.4283], ["In", 0.2767, 0.2686, 0.4204], ["Ga", 0.011, 0.5133, 0.4252], ["In", 0.2242, 0.7371, 0.4425], ["Ga", 0.5228, 0.0228, 0.4537], ["In", 0.7238, 0.244, 0.4285], ["Ga", 0.4677, 0.5029, 0.4297], ["In", 0.7565, 0.7641, 0.4334], ["As", 0.1052, 0.3661, 0.3862], ["As", 0.4063, 0.12, 0.39], ["As", 0.1088, 0.8682, 0.3911], ["As", 0.3723, 0.6452, 0.3895], ["As", 0.6003, 0.3825, 0.3888], ["As", 0.8731, 0.1276, 0.3881], ["As", 0.601, 0.8803, 0.3975], ["As", 0.8826, 0.6342, 0.3879], ["Ga", 0.9934, 0.2438, 0.344], ["In", 0.252, 0.0004, 0.3492], ["Ga", 0.0015, 0.7514, 0.3443], ["In", 0.2482, 0.5024, 0.3473], ["Ga", 0.4998, 0.2492, 0.3444], ["In", 0.7396, 0.9926, 0.3479], ["Ga", 0.4984, 0.754, 0.3472], ["In", 0.7481, 0.4997, 0.3468], ["As", 0.1151, 0.125, 0.3025], ["As", 0.385, 0.375, 0.3025], ["As", 0.1151, 0.625, 0.3025], ["As", 0.385, 0.875, 0.3025], ["As", 0.6151, 0.125, 0.3025], ["As", 0.885, 0.375, 0.3025], ["As", 0.6151, 0.625, 0.3025], ["As", 0.885, 0.875, 0.3025], ["Ga", 0.0, 0.0, 0.2593], ["In", 0.25, 0.25, 0.2593], ["Ga", 0.0, 0.5, 0.2593], ["In", 0.25, 0.75, 0.2593], ["Ga", 0.5, 0.0, 0.2593], ["In", 0.75, 0.25, 0.2593], ["Ga", 0.5, 0.5, 0.2593], ["In", 0.75, 0.75, 0.2593], ["As", 0.1151, 0.375, 0.2161], ["As", 0.385, 0.125, 0.2161], ["As", 0.1151, 0.875, 0.2161], ["As", 0.385, 0.625, 0.2161], ["As", 0.6151, 0.375, 0.2161], ["As", 0.885, 0.125, 0.2161], ["As", 0.6151, 0.875, 0.2161], ["As", 0.885, 0.625, 0.2161], ["Ga", 0.0, 0.25, 0.1729], ["In", 0.25, 0.0, 0.1729], ["Ga", 0.0, 0.75, 0.1729], ["In", 0.25, 0.5, 0.1729], ["Ga", 0.5, 0.25, 0.1729], ["In", 0.75, 0.0, 0.1729], ["Ga", 0.5, 0.75, 0.1729], ["In", 0.75, 0.5, 0.1729], ["As", 0.1151, 0.125, 0.1297], ["As", 0.385, 0.375, 0.1297], ["As", 0.1151, 0.625, 0.1297], ["As", 0.385, 0.875, 0.1297], ["As", 0.6151, 0.125, 0.1297], ["As", 0.885, 0.375, 0.1297], ["As", 0.6151, 0.625, 0.1297], ["As", 0.885, 0.875, 0.1297], ["Ga", 0.9939, 0.0046, 0.0883], ["In", 0.2538, 0.2521, 0.0845], ["Ga", 0.0039, 0.4902, 0.085], ["In", 0.2659, 0.7348, 0.088], ["Ga", 0.5069, 0.9942, 0.0882], ["In", 0.7587, 0.2458, 0.0843], ["Ga", 0.5002, 0.4955, 0.0847], ["In", 0.7576, 0.7412, 0.0851], ["As", 0.1229, 0.3777, 0.0373], ["As", 0.3993, 0.1197, 0.0458], ["As", 0.1185, 0.8715, 0.0567], ["As", 0.3795, 0.6104, 0.0365], ["As", 0.6256, 0.3759, 0.0414], ["As", 0.8886, 0.1146, 0.037], ["As", 0.6197, 0.8709, 0.0441], ["As", 0.8858, 0.6057, 0.0406], ["Ga", 0.0417, 0.2131, 0.9991], ["In", 0.2524, 0.9865, 0.0143], ["Ga", 0.0077, 0.7553, 0.0139], ["In", 0.1983, 0.5459, 0.9871], ["Ga", 0.5369, 0.2218, 0.0037], ["In", 0.7489, 0.9812, 0.9938], ["Ga", 0.5183, 0.7316, 0.0025], ["In", 0.7384, 0.5043, 0.9898], ["Ga", 0.2106, 0.0269, 0.4809], ["O", 0.5316, 0.9705, 0.9004], ["Ga", 0.6273, 0.3977, 0.7288], ["Ga", 0.6294, 0.889, 0.8671], ["Ga", 0.2234, 0.0052, 0.6631], ["O", 0.9209, 0.3844, 0.8072], ["O", 0.6209, 0.142, 0.4662], ["O", 0.931, 0.4871, 0.4716], ["Ga", 0.2372, 0.1421, 0.9377], ["Ga", 0.419, 0.9025, 0.5162], ["Ga", 0.9804, 0.2443, 0.7868], ["O", 0.0208, 0.2572, 0.5172], ["Ga", 0.6414, 0.9438, 0.5524], ["Ga", 0.8602, 0.6058, 0.5026], ["O", 0.9784, 0.9055, 0.7599], ["O", 0.2986, 0.6418, 0.4903], ["O", 0.1931, 0.8603, 0.4902], ["O", 0.4691, 0.4218, 0.612], ["O", 0.3273, 0.7724, 0.8049], ["O", 0.1755, 0.4757, 0.8732], ["O", 0.8566, 0.8984, 0.4554], ["O", 0.4534, 0.7521, 0.5293], ["O", 0.2791, 0.89, 0.8951], ["Ga", 0.7114, 0.1705, 0.5123], ["O", 0.048, 0.8913, 0.9232], ["O", 0.4963, 0.6915, 0.6289], ["O", 0.9548, 0.487, 0.7394], ["Ga", 0.6978, 0.4524, 0.56], ["Ga", 0.4072, 0.2106, 0.7075], ["O", 0.3756, 0.978, 0.5633], ["O", 0.0967, 0.117, 0.7945], ["O", 0.1701, 0.7019, 0.8959], ["O", 0.2408, 0.2997, 0.9366], ["Ga", 0.3112, 0.542, 0.8862], ["Ga", 0.1467, 0.7441, 0.6062], ["O", 0.6483, 0.4119, 0.8626], ["O", 0.2783, 0.1632, 0.6822], ["Ga", 0.9591, 0.6322, 0.7196], ["O", 0.4701, 0.8967, 0.7436], ["Ga", 0.4861, 0.5726, 0.5954], ["O", 0.8353, 0.4821, 0.5366], ["Ga", 0.1054, 0.9608, 0.7869], ["Ga", 0.908, 0.3637, 0.5055], ["O", 0.3383, 0.7122, 0.7162], ["O", 0.3795, 0.0762, 0.9393], ["O", 0.2016, 0.0951, 0.6185], ["Ga", 0.6496, 0.7641, 0.9364], ["O", 0.7536, 0.8917, 0.9376], ["Ga", 0.8562, 0.678, 0.8584], ["O", 0.64, 0.2356, 0.642], ["O", 0.5864, 0.2217, 0.8923], ["O", 0.5266, 0.0996, 0.6977], ["Ga", 0.0557, 0.8743, 0.7099], ["Ga", 0.4607, 0.7017, 0.824], ["O", 0.6467, 0.6574, 0.9767], ["O", 0.6526, 0.0969, 0.5591], ["O", 0.4989, 0.3383, 0.6996], ["O", 0.3453, 0.1777, 0.8337], ["O", 0.123, 0.3892, 0.6827], ["O", 0.0685, 0.5034, 0.943], ["O", 0.3246, 0.5224, 0.9416], ["Ga", 0.3791, 0.375, 0.9361], ["O", 0.5591, 0.2768, 0.8068], ["O", 0.5988, 0.5748, 0.5557], ["Ga", 0.532, 0.1158, 0.9271], ["Ga", 0.2267, 0.2127, 0.8004], ["O", 0.3689, 0.9838, 0.4729], ["O", 0.8617, 0.3732, 0.6693], ["O", 0.9967, 0.9364, 0.5339], ["Ga", 0.0736, 0.8042, 0.522], ["O", 0.3514, 0.5478, 0.5684], ["O", 0.694, 0.2517, 0.733], ["O", 0.0014, 0.4432, 0.6061], ["O", 0.0194, 0.2121, 0.6508], ["O", 0.1777, 0.6209, 0.642], ["O", 0.2418, 0.1878, 0.4721], ["O", 0.7345, 0.8896, 0.755], ["O", 0.7611, 0.412, 0.941], ["O", 0.7026, 0.9953, 0.839], ["O", 0.7004, 0.4529, 0.7718], ["Ga", 0.1055, 0.3677, 0.9204], ["Ga", 0.0908, 0.9746, 0.8791], ["O", 0.1448, 0.6961, 0.5523], ["O", 0.1175, 0.706, 0.977], ["O", 0.6179, 0.1103, 0.9737], ["Ga", 0.6443, 0.5105, 0.8209], ["O", 0.2279, 0.3648, 0.618], ["O", 0.7559, 0.8477, 0.5471], ["O", 0.8988, 0.8398, 0.6861], ["O", 0.8383, 0.0701, 0.5109], ["Ga", 0.578, 0.386, 0.6479], ["O", 0.1653, 0.0898, 0.5321], ["O", 0.7528, 0.6918, 0.6321], ["Ga", 0.959, 0.125, 0.6913], ["Ga", 0.8977, 0.7427, 0.641], ["O", 0.8706, 0.8132, 0.8337], ["O", 0.5658, 0.9427, 0.5031], ["O", 0.9053, 0.8471, 0.9892], ["O", 0.2031, 0.9148, 0.7472], ["Ga", 0.3271, 0.8208, 0.7533], ["O", 0.5782, 0.0779, 0.7798], ["Ga", 0.517, 0.3235, 0.8583], ["O", 0.5524, 0.8326, 0.821], ["O", 0.408, 0.4073, 0.8825], ["O", 0.816, 0.2038, 0.8905], ["Ga", 0.8524, 0.5103, 0.7824], ["Ga", 0.7703, 0.9135, 0.7021], ["Ga", 0.6708, 0.1626, 0.6889], ["O", 0.831, 0.1679, 0.8027], ["O", 0.0073, 0.2561, 0.9484], ["O", 0.5667, 0.8871, 0.5975], ["O", 0.3494, 0.2008, 0.758], ["O", 0.0741, 0.0225, 0.692], ["Ga", 0.7185, 0.3212, 0.9026], ["O", 0.2981, 0.7774, 0.5918], ["Ga", 0.9777, 0.1847, 0.9001], ["O", 0.7065, 0.4483, 0.6143], ["O", 0.6569, 0.3061, 0.5494], ["O", 0.2901, 0.8737, 0.9694], ["Ga", 0.1781, 0.244, 0.6497], ["Ga", 0.8132, 0.0906, 0.8514], ["O", 0.314, 0.2426, 0.5561], ["O", 0.1388, 0.1117, 0.898], ["Ga", 0.2745, 0.0963, 0.5715], ["Ga", 0.9042, 0.8324, 0.9361], ["Ga", 0.3215, 0.3921, 0.5752], ["Ga", 0.9275, 0.3166, 0.6217], ["Ga", 0.4531, 0.1614, 0.796], ["Ga", 0.1782, 0.8072, 0.9386], ["Ga", 0.0528, 0.4266, 0.8378], ["O", 0.8512, 0.2229, 0.5907], ["O", 0.9659, 0.2338, 0.7318], ["O", 0.1361, 0.8939, 0.8352], ["O", 0.374, 0.6749, 0.8687], ["Ga", 0.0497, 0.6025, 0.9009], ["O", 0.9513, 0.0491, 0.8708], ["O", 0.0574, 0.0525, 0.4652], ["Ga", 0.6994, 0.2143, 0.5915], ["Ga", 0.8617, 0.8166, 0.7816], ["O", 0.1731, 0.8498, 0.663], ["Ga", 0.245, 0.4998, 0.4794], ["O", 0.6344, 0.8785, 0.676], ["O", 0.3408, 0.4177, 0.4462], ["O", 0.7222, 0.6743, 0.4866], ["O", 0.4796, 0.2862, 0.9591], ["O", 0.1393, 0.5746, 0.4464], ["O", 0.5319, 0.5425, 0.4747], ["Ga", 0.3036, 0.6806, 0.543], ["Ga", 0.4009, 0.9142, 0.9296], ["O", 0.2157, 0.4128, 0.5229], ["Ga", 0.6876, 0.1975, 0.7843], ["O", 0.9093, 0.6931, 0.9104], ["Ga", 0.1879, 0.2588, 0.5166], ["Ga", 0.2527, 0.7872, 0.8551], ["Ga", 0.4963, 0.945, 0.6923], ["O", 0.9428, 0.7349, 0.5037], ["Ga", 0.7881, 0.515, 0.6549], ["Ga", 0.8566, 0.8983, 0.5115], ["O", 0.087, 0.7167, 0.7173], ["Ga", 0.9949, 0.0925, 0.5156], ["O", 0.5036, 0.8075, 0.9537], ["O", 0.8645, 0.6724, 0.7595], ["O", 0.9874, 0.5722, 0.8521], ["O", 0.5107, 0.5683, 0.8075], ["Ga", 0.9824, 0.3712, 0.7049], ["Ga", 0.5946, 0.9213, 0.7792], ["Ga", 0.626, 0.7749, 0.6309], ["O", 0.9155, 0.6031, 0.6686], ["O", 0.6691, 0.745, 0.884], ["O", 0.8024, 0.0695, 0.6904], ["O", 0.0002, 0.7857, 0.6068], ["O", 0.3825, 0.9431, 0.6553], ["Ga", 0.123, 0.4748, 0.6362], ["O", 0.79, 0.2852, 0.4836], ["O", 0.1616, 0.1143, 0.9849], ["Ga", 0.2184, 0.7077, 0.6854], ["O", 0.1263, 0.3303, 0.7989], ["Ga", 0.5727, 0.6504, 0.508], ["Ga", 0.4105, 0.8732, 0.606], ["O", 0.6553, 0.4838, 0.6851], ["O", 0.7776, 0.5853, 0.825], ["O", 0.0275, 0.3174, 0.8766]]}, "definitions": "The barrier for holes is the channel's valence edge less the insulator's, and that for electrons is the insulator's conduction edge less the channel's. By our own rule, the glass's valence edge passes over one filled level for every 20 anions, which in oxides usually puts it 0.2 to 0.7 eV under the highest, and with nitrogen can put it further. Its conduction edge passes over up to as many empty levels that are spread over fewer than ten atoms.", "run_times": ["r²SCAN and HSE06 on the channel's crystal in our DFT code (8 atoms): 279 s on 16 vCPUs (AMD EPYC).", "melt, quench and vibrations of the glass with PET-MAD, 6 runs (125 atoms): 2,142 to 2,286 s each on 4 vCPUs (AMD EPYC).", "r²SCAN relaxation of the glass in our DFT code, 6 runs (125 atoms): 135 to 645 s each on 16 vCPUs (AMD EPYC, Intel Xeon).", "levels of the glass in our DFT code, once with HSE06 and twice with dielectric-dependent PBE0, 6 runs (125 atoms): 434 to 827 s each on 16 vCPUs (AMD EPYC).", "melt and quench of the insulator on the channel with PET-MAD, 10 runs (270 atoms): 715 to 1,886 s each on 16 vCPUs (AMD EPYC, Intel Xeon).", "r²SCAN relaxation of the stack in our DFT code, 10 runs (270 atoms): 262 to 925 s each on 16 vCPUs (AMD EPYC, Intel Xeon)."]}